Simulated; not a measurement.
{"formula": "AgBiSe2", "space_group": "R-3m", "property": "point defect", "of": {"defect": "Bi on Ag's site"}, "method": {"name": "r²SCAN supercell at one k-point, searched from several starting structures in PBEsol, corrected for its size, and set against HSE06's band edges", "program": "VASP 6.6.1, with our DFT code for the band edges and the permittivity, and pydefect 0.10.1 for the correction"}, "notes": ["Charges from +4 to +2 were calculated, in a supercell of 48 atoms whose images lie 10.9 Å apart. There, at one mean-value k-point, away from Γ, VASP relaxed ten defect structures with PBEsol, and then, with r²SCAN, the best at each charge that the defect held. A relaxation stops, often at its first step in the second functional, once it is predicted to gain under 4 meV more in the first or 8 meV in the second, and that gain is counted. One that runs out of steps may have up to 50 meV left. The size correction (after Kumagai and Oba) uses a static permittivity of 41 to 105 by axis.", "Only the nearest neighbours are listed, so longer bonds may be left out.", "The remaining notes are on the crystal's structure and ground state.", "A measured crystal that otherwise matches it is reported with a distortion to a lower symmetry, which the calculated one lacks.", "r²SCAN puts Cu's and Ag's filled d levels too high, so such a compound's gap is typically 0.6 to 1.1 eV too narrow, and can close.", "With spin–orbit coupling a gap in r²SCAN is usually too narrow, so it needn't be nearer the real one than the gap without."], "caution": "Some of these results are doubtful; see the notes after them.", "values": {"host_band_gap_eV": 0.72, "stable_charges": [2, 1, 0], "further_charges_may_be_stable": true, "transition_levels": [{"charges": "+2/+1", "above_valence_band_eV": 0.72, "below_conduction_band_eV": 0.0, "kind": "shallow donor"}, {"charges": "+1/0", "above_valence_band_eV": 0.72, "below_conduction_band_eV": 0.0, "kind": "shallow donor"}], "formation_energy_with_fermi_level_at_valence_band_top_eV": {"+2": -0.43, "+1": 0.29, "0": 1.01}, "formation_energy_with_fermi_level_in_mid_gap_eV": 0.29, "growth_for_these_energies": {"favours_the_defect": "most", "chemical_potentials_from_elements_at_0_K_eV": {"Bi": -0.45, "Ag": 0.0}, "in_equilibrium_with": ["elemental Ag", "solid Bi₂Se₃ from the Materials Project"]}, "opposite_growth": {"chemical_potentials_from_elements_at_0_K_eV": {"Bi": -1.02, "Ag": -0.18}, "in_equilibrium_with": ["solid Ag₂Se from the Materials Project", "solid AgSe₂ (structure by analogy)"], "adds_to_formation_energy_eV": 0.4}}, "structure": {"cell": {"a": 4.171, "c": 19.801}, "sites": [["Ag", "3a", 0, 0, 0], ["Bi", "3b", 0, 0, 0.5], ["Se", "6c", 0, 0, 0.2538]], "relaxed_in": "r²SCAN", "starting_structure": "a measured one from the Crystallography Open Database"}, "ground_state": {"method": "r²SCAN", "program": "our DFT code", "energy_above_hull_meV_per_atom": 0, "magnetic_order": "none"}, "notes_on_the_results": {"notes": ["Aligned by the mean electrostatic potential, HSE06's valence-band top lies 0.24 eV below r²SCAN's, and its conduction-band bottom level with r²SCAN's, whose gap is 0.48 eV with the supercell's settings. These values leave out spin–orbit coupling, which narrows the ground state's gap by 0.28 eV. Unless it is said below, a deep level stays put while those edges move, so its depth changes by that edge's shift.", "The level (+2/+1) is shallow: no supercell had that charge, and a hydrogen-like model with a calculated band mass of 0.19 free-electron masses binds it by under 0.01 eV. The level (+1/0) is shallow: no supercell had that charge, and a hydrogen-like model with a calculated band mass of 0.19 free-electron masses binds it by under 0.01 eV.", "At a charge of +2, it has 6 Se at 2.92 Å, where Ag had 6 Se at 2.88 Å.", "No run was made at a charge of +1 and 0, so a deeper state there isn't ruled out. No run was made at a negative charge, since the search stops where PBEsol shows no level of the defect's own for more electrons, so such a state isn't ruled out.", "With the Fermi level less than 0.22 eV above the valence-band top its energy is below zero, so it would form until it had pushed the Fermi level back.", "The remaining notes are on the crystal's structure and ground state.", "The crystal's relaxation began in space group P-3m1 with 12 atoms in the primitive cell, and ended within 0.03 Å of the higher symmetry of space group R-3m.", "Learned potentials relaxed some other structures of this formula and put them higher, and DFT didn't calculate them, so one may still be lower."], "on_the_method": {"known_error": "This sort of defect wasn't checked systematically, but donors' levels deeper than 0.1 eV were 0.4 eV from measured ones on average, and anion vacancies' 0.6 eV; formation energies were 0.5 eV off for Schottky and Frenkel pairs, nearly all in halides, and a like calculation of neutral oxygen vacancies was 0.8 eV off."}}, "run_times": {"this_property": ["Our DFT code, HSE06 single point with band energies (4 atoms, 196 k-points, bands at 7 k-points): 80 s on 16 vCPUs (AMD EPYC).", "Our DFT code, HSE06 single point (4 atoms, 196 k-points): 23 s on 16 vCPUs (AMD EPYC).", "Our DFT code, r²SCAN single point with band energies (4 atoms, 196 k-points, bands at 4 k-points): 7 s on 4 vCPUs (AMD EPYC).", "Our DFT code, r²SCAN DFPT Γ-point phonons, permittivity and Born charges with their ground state (4 atoms, 256 k-points, 1,372-point k-mesh for the density and further k-points of its own for the field's response): 53 s on 16 vCPUs (AMD EPYC).", "pydefect, finite-size charge corrections, 11 runs: 2 to 4 s each on 4 vCPUs (AMD EPYC), summing to 32 s.", "Its runs, timed or not, include those on the perfect crystal, and any on an element, but not those behind its hull of competing phases."]}}